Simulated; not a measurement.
{"formula": "YbZn2Sb2", "space_group": "P-3m1", "property": "Seebeck coefficient against doping and temperature", "of": {"carriers": "holes"}, "method": {"name": "Boltzmann equation at a constant relaxation time, on HSE06's bands with spin–orbit coupling, as our own script fitted them to its levels and r²SCAN's", "program": "The DFT code and BoltzTraP2 26.3.1", "known_error": "In our tests on five undoped semimetals at 300 K, it had the wrong sign in two, and missed the measured coefficients by 8 to 79 μV/K, while it gave another, Fe₂VAl, a false gap of about 1 eV. In later tests with the DFT code on ScAs and WSi₂, whose bands overlap by over 1 eV, it had the right signs, and missed their small coefficients by up to 7 μV/K. Our only test on a doped crystal whose bands overlap by over 0.1 eV in r²SCAN was Cu₃SbSe₄, which is really a semiconductor, and there it missed measured coefficients by up to 370 μV/K."}, "notes": ["BoltzTraP2 interpolated the bands from 681 k-points that symmetry leaves distinct, and misses further points near the edges by about 3 meV.", "Each mass is that of one parabolic band with as many holes and the same conductivity or Seebeck coefficient. Those are of the holes alone, and count the undoped crystal's own among them.", "The values without an axis are for grains of all orientations side by side.", "While one sign of carrier conducts, the coefficient depends on how the relaxation time changes with energy, and not on its length. The second set of values has scattering in proportion to the density of states, which in doped crystals missed measurements by more, nearly always falling short, and sometimes had the wrong sign. Among undoped semimetals it had the measured sign in CoSi, NbP, NbAs, TaAs and ScAs, but on r²SCAN's bands not in Fe₂VAl.", "Doping only moves the Fermi level in the static crystal's bands, which is crude at 10²¹ per cm³. Phonon drag and polarons are left out, and whether the crystal can be so doped or so heated isn't calculated.", "The remaining notes are on the crystal's structure and ground state.", "r²SCAN binds trivalent Yb too weakly, by about 0.6 eV for each Yb atom beyond its usual error, and divalent YbCl₂ by 0.4, in our tests against measurement."], "caution": "Some of these results are doubtful; see the notes after them.", "values": {"seebeck_coefficient_microvolt_per_K": null}, "structure": {"cell": {"a": 4.439, "c": 7.192}, "sites": [["Yb", "1a", 0, 0, 0], ["Zn", "2d", "1/3", "2/3", 0.363], ["Sb", "2d", "1/3", "2/3", 0.7459]], "relaxed_in": "r²SCAN+rVV10", "starting_structure": "a calculated one from the Materials Project"}, "ground_state": {"method": "r²SCAN+rVV10", "program": "dft", "energy_above_hull_meV_per_atom": 0, "magnetic_order": "none"}, "notes_on_the_results": {"notes": ["The fit to HSE06's levels misses by more than our check allows. So the figures are only a guide, and aren't counted as this crystal's values.", "The bands are r²SCAN's, corrected by a fit to HSE06's own levels at 77 k-points. Near the edges the fit misses a point that is left out of it by about 30 meV, on average.", "The bands have an overlap of 0.13 eV, against an overlap of 0.27 eV in r²SCAN with spin–orbit coupling. A narrow gap or an overlap can change much with the method, and these results with it. HSE06 was made self-consistent on a thin k-mesh, which can widen a narrow gap by about 0.05 eV. HSE06 places f bands only roughly, so these results would be unreliable if the narrow f bands of Yb lay near a band edge, which this calculation doesn't tell.", "Within 0.3 eV of their top, the valence bands have maxima at a point near k = (0.03, 0, 0.05) (one valley). Here k is in the reciprocal axes of the conventional cell. Near the valence band's top the fit misses one of HSE06's own levels by 114 meV, so a valley there may be only the fit's, and the holes' masses and coefficients may be well off. Near the conduction band's bottom the fit misses one of HSE06's own levels by 31 meV. Valleys with a barrier of under 15 meV between them count as one.", "If the real crystal has a gap, even HSE06 may leave it too narrow or closed, since the structure was relaxed without one, which can move the bonds that set it.", "The undoped crystal's own electrons and holes change the coefficient by 10 μV/K or more up to 10¹⁹ per cm³ at 300 K, up to 10²⁰ at 600 K and up to 10²⁰ at 900 K, and the second set's often at heavier doping and lower temperature too. Those values, of which some even have their sign reversed, hang on the overlap, and on giving electrons and holes the same relaxation time.", "The undoped values hang on the overlap, and the coefficient above all on the assumption that electrons and holes have the same relaxation time. At 300, 600 and 900 K the two sets disagree even in its sign, so the bands alone don't settle it.", "A null Seebeck coefficient at one doping is where the Fermi level would lie over 0.5 eV beyond the overlap, which wasn't calculated.", "The highest power factor is sought among the dopings of 10¹⁷ to 10²¹ per cm³ that give the coefficient the carriers' own sign, and leave the Fermi level within 0.5 eV of the overlap. At 300, 600 and 900 K its coefficient is under 100 μV/K in size, so the carriers' own conduction of heat would leave a poor thermoelectric.", "The remaining notes are on the crystal's structure and ground state.", "r²SCAN puts ytterbium's filled 4f states too high, which often closes a gap. In that functional the crystal's electrons nearly fill whole bands, so the real one may well be a semiconductor.", "Spin–orbit coupling takes the ground state's density of states at the Fermi level from 0.23 to 1.01 per eV per atom. So large a change may come from a sharp peak, and is then unreliable."]}, "run_times": {"this_property": ["r²SCAN single point, 2 runs (5 atoms): 7 s (100 k-points) and 13 s (847 k-points) on 4 vCPUs (Intel Xeon).", "r²SCAN single point with band energies, 3 runs (5 atoms, 450 k-points): from 10 s (bands at 26 k-points) to 23 s (bands at 237 k-points) on 4 vCPUs (Intel Xeon), summing to 44 s.", "r²SCAN single point with band energies (5 atoms, 450 k-points, bands at 738 k-points): 14 s on 16 vCPUs (Intel Xeon).", "r²SCAN+SOC single point with band energies, 12 runs (5 atoms, 450 k-points): from 9 s (bands at 12 k-points) to 28 s (bands at 132 k-points) on 16 vCPUs, summing to 3.5 min.", "Gaussian-process model of a hybrid's correction to the bands, 5 runs: 1 to 4 s each on 4 vCPUs (AMD EPYC), summing to 11 s.", "HSE06+SOC single point with band energies, 4 runs (5 atoms, 48 k-points, light settings): from 7.0 min (bands at 20 k-points) to 8.6 min (bands at 16 k-points) on 16 vCPUs (Intel Xeon), summing to 32 min.", "BoltzTraP2, band interpolation and Boltzmann transport (5 atoms, 8 bands, 681 irreducible k-points): 32 s on 4 vCPUs (AMD EPYC).", "BoltzTraP2, band interpolation and search for valleys (5 atoms, 8 bands, 681 irreducible k-points): 27 s on 4 vCPUs (AMD EPYC).", "Together these used 9.6 vCPU-hours."]}}